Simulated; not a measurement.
{"formula": "Sc6SnTe5", "space_group": "C2/m", "property": "plasma frequency and Fermi velocity", "method": {"name": "r²SCAN+rVV10", "program": "The DFT code and BoltzTraP2 26.3.1", "known_error": "In our tests on 28 metals, its plasma frequencies missed the measured ones by 13% in the median and were mostly too high, most of all in the magnets Fe and FeSn, at 1.7 and 2.6 times the measured."}, "notes": ["BoltzTraP2 interpolated the bands from 4319 irreducible k-points. The sums over the Fermi surface are at 300 K, without spin–orbit coupling. The plasma frequency is Drude's, unscreened. All electrons are taken to have one mean free path λ, which isn't calculated. Correlations that make electrons heavier are left out."], "values": {"plasma_frequency_eV": 3.73, "rms_fermi_velocity_1e5_m_per_s": 4.73, "resistivity_times_mean_free_path_1e-16_ohm_m2": 17.7, "lowest_plasma_frequency_eV": 3.46, "highest_plasma_frequency_eV": 3.87, "resistivity_times_mean_free_path_along_best_axis_1e-16_ohm_m2": 16.6, "resistivity_times_mean_free_path_along_worst_axis_1e-16_ohm_m2": 20.4}, "structure": {"cell": {"a": 7.178, "b": 12.454, "c": 7.187, "beta": 109.41}, "sites": [["Sc", "4i", 0.2394, 0, 0.755], ["Sc", "8j", 0.2411, 0.1614, 0.2419], ["Sn", "2a", 0, 0, 0], ["Te", "2d", 0, 0.5, 0.5], ["Te", "4g", 0, 0.3344, 0], ["Te", "4h", 0, 0.1705, 0.5]], "relaxed_in": "r²SCAN+rVV10", "starting_structure": "a calculated one from the Alexandria database"}, "ground_state": {"method": "r²SCAN+rVV10", "program": "dft", "energy_above_hull_meV_per_atom": 52, "magnetic_order": "none"}, "notes_on_the_results": {"notes": ["The plasma frequency is 3.87 eV along [101], 3.85 along b and 3.46 along [10−1], with a root mean square of 3.73. On their own k-mesh, these sums have 0.60 states per eV and atom at the Fermi level.", "The resistivity times λ is 16.6 × 10⁻¹⁶ Ω m² along [101], 16.7 along b and 20.4 along [10−1], with a harmonic mean of 17.7."]}, "run_times": {"this_property": ["r²SCAN+rVV10 single point with band energies, 11 runs (12 atoms, 180 k-points): from 17 s (bands at 88 k-points) to 73 s (bands at 1,440 k-points) on 16 vCPUs, summing to 7.5 min.", "BoltzTraP2, band interpolation and Boltzmann transport, 4 runs (12 atoms, 7 bands): from 3 s (88 irreducible k-points) to 11 s (1,550 irreducible k-points) on 4 vCPUs (AMD EPYC), summing to 21 s.", "BoltzTraP2, band interpolation and Boltzmann transport (12 atoms, 7 bands, 4,319 irreducible k-points): 44 s on 32 vCPUs (Intel Xeon).", "Together these used 2.4 vCPU-hours."]}}